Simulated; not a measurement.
{"formula": "MgBe2H6", "space_group": "Ibam", "property": "Bader charges", "method": {"name": "r²SCAN, with Bader's analysis of the density", "program": "our DFT code", "known_error": "In our tests on over 100 crystals, our DFT code's and VASP's mean charges of an element differed by 0.01 e in the median, and by about 0.3 e at most, in perchlorates, where our DFT code's match a calculation with all the electrons."}, "notes": ["A Bader charge is not an oxidation state: in a salt it's usually smaller, and in an alloy it also counts how the atoms share the space.", "Our own script averages the atoms' charges, and gives any maximum of the density on a bond between two like atoms of a non-metal or metalloid to those atoms.", "The remaining notes are on the crystal's structure and ground state.", "The gap in r²SCAN is typically 20 to 30% too narrow, by our tests."], "values": {"mean_charges_e": {"Mg": 1.68, "Be": 1.65, "H": -0.83}, "mean_basin_volumes_Å3": {"Mg": 6.6, "Be": 2.0, "H": 12.6}}, "structure": {"cell": {"a": 4.102, "b": 9.726, "c": 8.658}, "sites": [["Mg", "4a", 0, 0, 0.25], ["Be", "8j", 0.1837, 0.1766, 0], ["H", "8j", 0.1689, 0.8109, 0], ["H", "16k", 0.2267, 0.3959, 0.3652]], "relaxed_in": "r²SCAN", "starting_structure": "a calculated one from the Alexandria database"}, "ground_state": {"method": "r²SCAN", "program": "our DFT code", "energy_above_hull_meV_per_atom": 22, "magnetic_order": "none"}, "run_times": {"this_property": ["Our DFT code, r²SCAN single point with Bader charges (18 atoms, 288 k-points): 15 s on 4 vCPUs (Intel Xeon)."]}}